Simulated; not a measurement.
{"material": "amorphous Al₆₂Y₂₁Hf₁₇ oxide", "family": "amorphous high-κ oxides", "design": {"base": "Al", "second": "Hf", "second_percent": 17, "third": "Y", "third_percent": 21, "fourth": null, "fourth_percent": 0, "nitrogen": 0}, "nominal_atomic_percent": {"Al": 23.98, "Hf": 6.58, "O": 61.32, "Y": 8.12}, "method": "One cell of this glass, which learned potentials quenched from the melt and DFT then relaxed. One cell's values scatter about the glass's. Springs kept the hot anions from pairing. So fast a quench leaves more disorder than a real glass has, and the composition may really crystallise or unmix. VASP then calculated the cells in r²SCAN+rVV10 at one k-point, without spin. A cell counts as relaxed if no force is over 0.15 eV/Å. A learned potential proposes how the ions follow a strain or a field, and directions in which it slides are pinned. That can leave one cell's modulus a fifth too high. The moduli are Voigt's averages, an upper bound. Neighbours are counted within 1.32 times the cation's usual distance to its three nearest anions, and their means are over the cations. The mean bond length averages each kind of bond's median. The formation energy is from the elements' crystals and molecules, whose runs had their own cutoff and k-meshes, with no correction. The electrons' responses are plain r²SCAN's. The spectrum is of independent electrons on a finer mesh, with the empty bands raised by HSE06's shift. Tauc's line is fitted where α is 30,000 to 200,000 per cm, and no gap is given where it ends well below the cells' lowest transitions. The index is at 633 nm, from ε∞ in a finite field, with that spectrum's dispersion.", "check_against_measurements": {"summary": "Against measurements on dense films and bulk glasses of oxides and oxynitrides, this method's mean error, and its root-mean-square error in a change, were: density 1% low and 5% (45 cases); Young's modulus 18% low and 21% (29 cases); index 1% high and 3% (34 cases); dielectric constant κ 3% low and 37% (76 cases); Tauc gap 13% low and 23% (31 cases, and 1 with no value). Over amorphous materials of all sorts, they were 1% high and 2% for 50 bond lengths, and 1% high and 13% for 53 coordination numbers. No formation energy or thermal conductivity was compared.", "properties": {"density": {"bar": "met", "least_change_taken_as_resolved": "12%"}, "Young's modulus": {"bar": "missed, with an error in a change of 21% (23% among films), against a bar of 11% and 64% for predicting no change", "least_change_taken_as_resolved": "26%"}, "refractive index": {"bar": "missed, with an error in a change of 4.1% among films, against a bar of 3.5% and 19% for predicting no change", "least_change_taken_as_resolved": "7%"}, "dielectric constant κ": {"bar": "missed, with an error in a change of 37% (45% among films), against a bar of 15% and 90% for predicting no change", "least_change_taken_as_resolved": "57%"}, "Tauc gap": {"bar": "missed, with an error in a change of 23%, against a bar of 9% and 39% for predicting no change", "least_change_taken_as_resolved": "26%"}, "mean bond length": {"bar": "missed, with an error in a change of 2.7% among films, against a bar of 2% and 22% for predicting no change", "least_change_taken_as_resolved": "4%"}, "mean coordination number": {"bar": "missed, with an error in a change of 13% (15% among films), against a bar of 10% and 69% for predicting no change", "least_change_taken_as_resolved": "17%"}}}, "atoms_in_the_cell": {"Al": 24, "Hf": 6, "O": 60, "Y": 8}, "density_g_per_cm3": 5.024, "youngs_modulus_gpa": 149.469, "mean_coordination": 5.447, "mean_bond_length_angstrom": 2.024, "formation_energy_ev_per_atom": -3.448, "static_dielectric_constant": 13.419, "refractive_index": 1.847, "tauc_gap_ev": 5.888, "bulk_modulus_gpa": 121.068, "shear_modulus_gpa": 57.744, "electronic_dielectric_constant": 3.34, "hse06_gap_between_levels_at_gamma_ev": 5.557, "failures": [], "structure_from_the_learned_potential": {"cubic_cell_side_angstrom": 10.384, "positions_angstrom": {"Al": [[1.105, 3.021, 10.229], [2.943, 2.504, 1.929], [3.395, 6.256, 9.548], [3.773, 8.366, 0.881], [1.927, 8.904, 6.058], [9.424, 3.338, 6.816], [1.677, 5.605, 1.699], [8.659, 4.487, 4.538], [9.286, 0.96, 8.898], [6.912, 1.408, 0.347], [7.529, 8.629, 7.948], [1.177, 5.175, 8.197], [0.091, 8.791, 8.136], [4.832, 9.128, 3.187], [3.312, 4.32, 6.75], [0.775, 7.692, 10.352], [8.554, 10.205, 1.702], [6.721, 8.211, 0.502], [7.624, 6.87, 5.966], [2.194, 0.323, 9.605], [8.839, 3.69, 1.594], [1.387, 1.472, 7.228], [4.69, 3.944, 4.292], [6.369, 9.808, 5.376]], "Hf": [[1.311, 9.805, 2.987], [0.802, 6.407, 5.229], [5.975, 5.955, 8.362], [4.069, 2.834, 9.555], [4.697, 9.547, 8.482], [4.377, 7.105, 6.004]], "O": [[3.959, 5.942, 7.735], [3.448, 8.842, 6.998], [3.205, 9.105, 2.479], [2.443, 1.819, 0.205], [4.535, 4.898, 9.914], [3.302, 3.064, 3.605], [7.924, 3.638, 5.858], [3.072, 0.945, 8.128], [1.651, 1.397, 2.627], [0.192, 8.37, 4.235], [6.066, 4.283, 3.301], [6.883, 0.473, 1.869], [10.247, 4.457, 5.351], [9.958, 4.567, 8.031], [5.4, 2.621, 5.222], [9.694, 7.691, 9.345], [8.154, 8.504, 1.492], [5.759, 1.619, 9.397], [9.871, 3.481, 0.243], [6.779, 6.587, 10.206], [0.636, 8.615, 1.513], [2.108, 3.842, 8.96], [5.767, 8.052, 7.491], [7.732, 8.678, 5.956], [4.385, 7.711, 9.631], [7.038, 4.377, 8.736], [4.528, 3.374, 7.65], [7.303, 2.923, 1.171], [2.924, 6.704, 1.011], [5.41, 8.309, 1.692], [6.155, 5.95, 6.183], [8.626, 0.727, 0.115], [9.62, 0.144, 3.06], [2.391, 2.685, 6.207], [6.671, 9.284, 9.452], [0.631, 1.493, 8.942], [8.257, 5.352, 1.608], [2.553, 7.455, 5.108], [8.563, 2.176, 7.945], [1.696, 6.539, 9.146], [3.657, 9.905, 10.28], [1.014, 5.723, 3.323], [5.619, 0.238, 6.846], [10.382, 1.935, 6.063], [5.239, 0.242, 4.03], [5.419, 8.29, 4.659], [4.56, 2.849, 1.187], [1.897, 3.903, 1.366], [3.924, 5.127, 5.264], [0.247, 6.174, 0.835], [1.811, 5.283, 6.612], [9.05, 3.273, 3.289], [2.17, 10.242, 4.84], [0.91, 10.111, 6.983], [7.96, 6.854, 7.747], [7.598, 0.707, 5.071], [0.491, 7.756, 6.746], [8.958, 9.811, 7.959], [8.619, 6.282, 4.606], [1.267, 9.223, 9.427]], "Y": [[6.537, 2.554, 7.235], [1.104, 2.948, 4.268], [6.041, 4.737, 1.202], [6.803, 2.002, 3.524], [9.487, 10.159, 5.406], [8.856, 5.644, 9.642], [9.509, 7.139, 2.52], [3.892, 1.1, 5.636]]}}, "structure_relaxed_by_dft": {"cubic_cell_side_angstrom": 10.386, "positions_angstrom": {"Al": [[1.11, 3.017, 10.228], [2.95, 2.503, 1.924], [3.399, 6.261, 9.558], [3.776, 8.365, 0.883], [1.926, 8.902, 6.072], [9.424, 3.347, 6.812], [1.68, 5.6, 1.702], [8.645, 4.492, 4.539], [9.288, 0.966, 8.897], [6.908, 1.408, 0.347], [7.533, 8.624, 7.951], [1.18, 5.175, 8.199], [0.088, 8.796, 8.138], [4.841, 9.132, 3.18], [3.313, 4.329, 6.746], [0.769, 7.69, 10.352], [8.563, 10.212, 1.697], [6.729, 8.215, 0.498], [7.613, 6.87, 5.965], [2.192, 0.322, 9.608], [8.844, 3.685, 1.596], [1.391, 1.48, 7.228], [4.692, 3.952, 4.294], [6.372, 9.812, 5.376]], "Hf": [[1.31, 9.8, 2.993], [0.793, 6.409, 5.228], [5.969, 5.935, 8.361], [4.065, 2.831, 9.548], [4.704, 9.55, 8.493], [4.373, 7.115, 6.014]], "O": [[3.946, 5.959, 7.737], [3.451, 8.848, 7.0], [3.213, 9.109, 2.478], [2.441, 1.813, 0.208], [4.537, 4.901, 9.915], [3.303, 3.085, 3.593], [7.916, 3.635, 5.854], [3.08, 0.963, 8.138], [1.666, 1.392, 2.634], [0.185, 8.358, 4.227], [6.073, 4.288, 3.305], [6.888, 0.472, 1.868], [10.228, 4.465, 5.368], [9.965, 4.563, 8.035], [5.388, 2.621, 5.223], [9.694, 7.688, 9.342], [8.162, 8.51, 1.487], [5.758, 1.611, 9.393], [9.882, 3.474, 0.249], [6.779, 6.593, 10.201], [0.645, 8.609, 1.511], [2.112, 3.837, 8.954], [5.764, 8.048, 7.503], [7.725, 8.68, 5.959], [4.39, 7.714, 9.632], [7.048, 4.364, 8.755], [4.539, 3.406, 7.654], [7.307, 2.921, 1.175], [2.931, 6.702, 1.02], [5.417, 8.314, 1.688], [6.146, 5.949, 6.191], [8.628, 0.728, 0.111], [9.629, 0.143, 3.058], [2.401, 2.687, 6.21], [6.673, 9.288, 9.451], [0.634, 1.499, 8.944], [8.263, 5.352, 1.604], [2.548, 7.456, 5.117], [8.568, 2.177, 7.937], [1.697, 6.535, 9.159], [3.653, 9.902, 10.281], [1.031, 5.687, 3.335], [5.618, 0.23, 6.842], [0.006, 1.946, 6.067], [5.241, 0.245, 4.027], [5.424, 8.294, 4.657], [4.569, 2.838, 1.174], [1.914, 3.905, 1.346], [3.921, 5.139, 5.26], [0.25, 6.173, 0.844], [1.806, 5.28, 6.61], [9.061, 3.282, 3.293], [2.153, 10.233, 4.847], [0.918, 10.117, 6.998], [7.953, 6.847, 7.743], [7.598, 0.71, 5.072], [0.49, 7.761, 6.752], [8.959, 9.814, 7.961], [8.61, 6.285, 4.602], [1.254, 9.231, 9.438]], "Y": [[6.537, 2.546, 7.231], [1.1, 2.976, 4.261], [6.051, 4.744, 1.201], [6.799, 2.004, 3.521], [9.49, 10.171, 5.405], [8.845, 5.635, 9.638], [9.498, 7.135, 2.52], [3.888, 1.09, 5.636]]}}, "run_times": ["melt and quench on the learned potential PET-MAD-S 1.6 (with VASP's single points, to correct its pressure), 6 runs (98 to 101 atoms): 6,777 to 7,028 s each on 4 vCPUs (AMD EPYC).", "r²SCAN+rVV10 relaxation in VASP, 6 runs (98 to 101 atoms): 225 to 1,073 s each on 16 vCPUs (AMD EPYC, Intel Xeon).", "r²SCAN response to a field in VASP, 4 runs (98 to 101 atoms): 747 to 1,093 s each on 16 vCPUs (AMD EPYC, Intel Xeon).", "r²SCAN+rVV10 force constants in VASP, 4 runs (98 to 101 atoms): 444 to 635 s each on 16 vCPUs (AMD EPYC, Intel Xeon).", "r²SCAN+rVV10 elastic constants in VASP, 6 runs (98 to 101 atoms): 593 to 888 s each on 16 vCPUs (AMD EPYC, Intel Xeon).", "HSE06 levels in VASP, 4 runs (98 to 101 atoms): 177 to 400 s each on 16 vCPUs (AMD EPYC).", "r²SCAN optical spectrum in VASP, 4 runs (98 to 101 atoms): 444 to 1,211 s each on 16 vCPUs (AMD EPYC, Intel Xeon)."]}